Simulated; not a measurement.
{"formula": "InCrF4", "space_group": "C2/c", "property": "lattice thermal conductivity", "of": {"temperature_K": 300}, "method": {"name": "the phonons' Boltzmann equation with three-phonon, four-phonon and isotope scattering but none by spins, and wave-like tunnelling between branches, on forces from r²SCAN+U", "program": "The DFT code, phono3py 4.13 and FourPhonon 1.3, with our own scripts for the force constants", "known_error": "In our test of r²SCAN near 300 K on 7 crystals with such strongly damped phonons, it was typically a factor of 1.4 from the measured value, and mostly too low. None of those was a metal or a magnet, or held hydrogen."}, "notes": ["The crystal is taken as perfectly ordered, and any mixing of its elements on one kind of site, as in a solid solution, would usually lower the conductivity, and greatly if their masses differ widely.", "The conductivity is a mean over directions, for the perfect lattice as it is at 0 K, whether or not that survives to this temperature.", "The force constants were fitted to the forces in 118 randomly displaced supercells, with Born charges found by perturbation theory with PBEsol+U, on the crystal as relaxed in that, with a U of 2.8 eV on Cr.", "The forces are those of the antiferromagnetic state that was calculated, at 0 K. Heat that the spins carry is left out, and so is their scattering of phonons. That scattering would lower the lattice's part, above all where the spins are disordered. In our test at 300 K, MnF₂, MnO and MnTe, and NiO and Fe₂O₃ with a U, came out at 0.7 to 1.4 times their measured conductivities, but Cr₂O₃ at 3.4 times.", "The strongest bonds set the cubic forces' share, which says little of a loosely held atom.", "The carriers' medians are weighted by the heat that each mode carries, and that of the free path needn't be the product of the other two. These medians follow whichever modes still carry the heat, so more scattering can raise them.", "The carriers' speed along a direction is only its part that way, and the figures that name no direction are of the mean.", "Branches are counted from the lowest at each wavevector.", "The phonons' mesh has 594 wavevectors, and a listed mode's share of the heat is that of all its equivalent wavevectors together. The modes nearest Γ also stand for the longer waves that the mesh misses, so their shares, and those of the lowest frequencies, depend on the mesh. The four-phonon rates are sampled at random, so the lifetime and share of a mode that is scattered mostly that way can be far off.", "Tunnelling between branches is in the conductivity, and is left out of the shares of the heat and of the medians.", "An element's sites are numbered in the order in which the structure lists them.", "The heat capacity and the diffusivity too are the vibrations' alone.", "Wavevectors q are in the reciprocal axes of the conventional cell.", "The remaining notes are on the crystal's structure and ground state.", "In our tests on five chlorides and bromides, the gap in r²SCAN with a U was up to 1.5 eV too narrow. We have tested no fluoride, whose gap may be several eV too narrow.", "r²SCAN+U can choose the wrong magnetic order, or give one to a crystal that really has none."], "caution": "Some of these results are doubtful; see the notes after them.", "values": {"conductivity_W_per_m_K": 1.6, "conductivity_by_axis_W_per_m_K": {"a": 0.83, "b": 1.8, "c": 2.2}, "principal_conductivities_W_per_m_K": [0.68, 1.8, 2.2], "isotopically_pure_conductivity_W_per_m_K": 1.6, "conductivity_in_100_nm_grains_W_per_m_K": 1.5, "conductivity_by_axis_within_one_100_nm_grain_W_per_m_K": {"a": 0.77, "b": 1.8, "c": 2.2}, "frequency_below_which_heat_is_carried_in_100_nm_grains_cm-1": {"50%": 254, "90%": 412}, "percent_of_heat_by_the_lowest_three_branches_in_100_nm_grains": 19, "lattice_thermal_diffusivity_mm2_per_s": 0.64, "isochoric_heat_capacity_MJ_per_m3_K": 2.48, "heat_carriers": {"median_free_path_nm": 2.0, "median_speed_km_per_s": 2.4, "median_lifetime_ps": 0.66, "percent_of_heat_capacity_that_carries_half_the_heat": 6.5}, "heat_carriers_along_the_best_direction": {"median_speed_km_per_s": 2.0, "median_lifetime_ps": 0.64, "percent_of_heat_capacity_that_carries_half_the_heat": 6.0}, "heat_carriers_along_the_worst_direction": {"median_speed_km_per_s": 1.7, "median_lifetime_ps": 2.4, "percent_of_heat_capacity_that_carries_half_the_heat": 0.23}, "frequency_below_which_heat_is_carried_cm-1": {"50%": 245, "90%": 410}, "percent_of_heat_by_frequency_cm-1": {"0 to 50": 22, "50 to 100": 10, "100 to 150": 8, "150 to 200": 5, "200 to 250": 6, "250 to 300": 6, "300 to 350": 15, "350 to 400": 15, "400 to 450": 9, "over 450": 5}, "percent_of_heat_by_branch": {"1": 9, "2": 7, "3": 5, "4": 3, "5": 3, "6": 2, "7 to 36": 70}, "modes_that_carry_the_most_heat": [{"branch": 1, "at": "q = (0, 0, 1/9)", "equivalent_wavevectors": 2, "frequency_cm-1": 13, "speed_km_per_s": 3.0, "lifetime_ps": 26, "percent_of_heat": 2.9}, {"branch": 3, "at": "q = (0, 1/11, 0)", "equivalent_wavevectors": 2, "frequency_cm-1": 21, "speed_km_per_s": 3.5, "lifetime_ps": 11, "percent_of_heat": 1.3}, {"branch": 3, "at": "q = (0, 0, 1/9)", "equivalent_wavevectors": 2, "frequency_cm-1": 25, "speed_km_per_s": 3.4, "lifetime_ps": 7.6, "percent_of_heat": 1.1}, {"branch": 1, "at": "q = (1/3, 0, −1/9)", "equivalent_wavevectors": 2, "frequency_cm-1": 22, "speed_km_per_s": 2.2, "lifetime_ps": 13, "percent_of_heat": 0.9}, {"branch": 2, "at": "q = (0, 0, 1/9)", "equivalent_wavevectors": 2, "frequency_cm-1": 24, "speed_km_per_s": 3.0, "lifetime_ps": 7.9, "percent_of_heat": 0.9}, {"branch": 4, "at": "q = (1/3, 0, 0)", "equivalent_wavevectors": 2, "frequency_cm-1": 35, "speed_km_per_s": 3.8, "lifetime_ps": 3.1, "percent_of_heat": 0.7}, {"branch": 2, "at": "q = (1/3, 1/11, 0)", "equivalent_wavevectors": 4, "frequency_cm-1": 24, "speed_km_per_s": 2.1, "lifetime_ps": 5.5, "percent_of_heat": 0.6}, {"branch": 2, "at": "q = (0, 1/11, 1/9)", "equivalent_wavevectors": 4, "frequency_cm-1": 20, "speed_km_per_s": 1.9, "lifetime_ps": 7.0, "percent_of_heat": 0.5}], "heat_capacity_weighted_anharmonic_linewidth_percent_of_frequency": 6.6, "that_linewidth_without_four_phonon_scattering_percent": 4.3, "cubic_forces_at_classical_thermal_displacements_percent_of_harmonic": 20, "four_phonon_percent_of_heat_carrying_phonons_scattering": 22, "tunnelling_percent_of_conductivity": 23}, "structure": {"cell": {"a": 13.374, "b": 5.002, "c": 5.362, "beta": 107.07}, "sites": [["In", "4e", 0, 0.2323, 0.25], ["Cr", "4c", 0.25, 0.25, 0], ["F", "8f", 0.1119, 0.3842, 0.9264], ["F", "8f", 0.2099, 0.05, 0.6774]], "relaxed_in": "r²SCAN+U (U = 1 eV on Cr)", "starting_structure": "a calculated one from the Alexandria database"}, "ground_state": {"method": "r²SCAN+U", "program": "dft", "energy_above_hull_meV_per_atom": 0, "magnetic_order": "antiferromagnetic"}, "notes_on_the_results": {"notes": ["The direction of the lowest principal value lies 1° from the normal to b and c.", "The conductivity would be 30% higher without four-phonon scattering, and 3% lower in the relaxation-time approximation.", "Our own correction for the longest sound waves, which phono3py's mesh samples poorly, gives 4% of the conductivity.", "The grains' walls are taken to scatter every phonon. The conductivity in grains includes 0.37 W/(m K) of tunnelling, which was calculated again with the walls' scattering added to the modes' widths. The values by axis within one grain include tunnelling.", "Tunnelling isn't calculated again for the mean values without four-phonon scattering and with one isotope of each element, but is held at 0.37 W/(m K).", "By the fitted force constants, the lowest optical mode at Γ is 24 cm⁻¹, moving the atoms mostly along c, with 53% of its kinetic energy on In, 30% on F (15% on F1 and 14% on F2) and 18% on Cr; and the lowest mode of the waves that double the cell, at the zone-boundary point q = (1, 0, 0), is 21 cm⁻¹, moving the atoms mostly along c, with 98% of its kinetic energy on In. Under 40 cm⁻¹ the fit can be off by tens of cm⁻¹, and can hide a weak instability. A mode can be low because its atoms are heavy, so these shares needn't show which atom is held most loosely.", "At 300 K its phonons are strongly damped. Heat then also shifts their frequencies, which is left out, and can change the value by a third or more.", "A separate calculation of its harmonic spectrum, by frozen waves, found no imaginary mode at its own wavevectors."]}, "run_times": {"this_property": ["Drawing of randomly displaced supercells: 2 s on 4 vCPUs (AMD EPYC).", "r²SCAN+U single point, 122 runs (spin-polarised): from 12 s (36 atoms, 12 k-points) to 50 s (60 atoms, 18 k-points) on 16 vCPUs (AMD EPYC), summing to 52 min.", "PBEsol+U single point (12 atoms, 60 k-points, spin-polarised): 11 s on 4 vCPUs (AMD EPYC).", "PBEsol+U single point (12 atoms, 256 k-points, spin-polarised): 19 s on 16 vCPUs (AMD EPYC).", "PBEsol+U relaxation, 3 runs (12 atoms, spin-polarised): from 12 s (120 k-points, 2 steps) to 20 s (243 k-points, 2 steps) on 16 vCPUs (AMD EPYC), summing to 46 s.", "PBEsol+U single point with band energies, 5 runs (12 atoms, 243 k-points, spin-polarised): from 13 s (bands at 39 k-points) to 33 s (bands at 424 k-points) on 16 vCPUs (AMD EPYC), summing to 90 s.", "PBEsol+U DFPT permittivity and Born charges with their ground state (12 atoms, 147 k-points, further k-points of its own for the field's response, spin-polarised): 2.2 min on 16 vCPUs (AMD EPYC).", "phono3py and FourPhonon, phonon Boltzmann transport with three-phonon scattering and randomly sampled four-phonon processes, after a fit of force constants to given forces (12 atoms, 594 three-phonon q-points): 4.0 min on 16 vCPUs (AMD EPYC).", "Together these used 16 vCPU-hours."]}}